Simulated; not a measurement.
{"property": "energy of a planar fault", "host": "GaSb", "host_structure": "zinc-blende", "fault": "coherent twin boundary on (1 1 1)", "condition": "−3% of normal strain", "series": ["The coherent twin boundary on (1 1 1) in zinc-blende GaSb, by normal strain"], "definition": "The energy is the excess over the perfect crystal, for each unit of the fault's area. The twin is a rotated one, which keeps the crystal's polarity. The strain lies along the normal, with the plane's lattice held. Every functional's energy is at r²SCAN's constant normal stress, and counts the work done against that, which is most of the strain's effect, so their agreement on it says little.", "method": "r²SCAN, with plane waves and PAW, in a periodic cell of 40 atoms with no vacuum, and two boundaries in its 69 Å. The stacking defines the structure, so none was searched for. The atoms and the cell relaxed along the normal, keeping the threefold symmetry. The plane waves faded out smoothly about a cutoff of 360 eV, with Gaussian smearing of 0.01 eV, and energies are taken to zero width. It was relaxed on 6×6×1 k-points, and its energy is on 11×11×1. The DFT code's search for lower electronic states ran on each final structure, and included magnetic ones. HSE06, PBEsol and LDA repeated it as single points on r²SCAN's structures, at 300, 300 and 300 eV. The structures were scaled by 0.997 for PBEsol and 0.986 for LDA, which brings the pure host to that functional's own volume. HSE06 took the coarser mesh, and its energies add r²SCAN's change from that to the finer one. TASK gave band edges alone. There is no spin–orbit coupling, and no vibration or temperature. Neighbours are listed out to 3.24 Å, or to 1.22 times the nearest one's distance if that is more.", "known_errors": "Against measured intrinsic, I2 and single Shockley faults in 20 semiconductors, the median error was 10% (6 mJ/m²) in r²SCAN, 11% in HSE06, 18% in PBEsol and 29% in LDA. r²SCAN missed by a factor of 1.7 to 4.6 in ZnO, where it was low, and in GaN, InN, BeO, ZnS and ZnSe, where it was high. Other stackings' energies weren't checked. Cells half as long again moved 14 faults' energies by 1.2 mJ/m² (0.5%) on average, and at most by 9 (2.5%). The effect of strain or of carriers hasn't been checked against measurements.", "fault_energy_mJ_per_m2": {"r2SCAN": 30.3, "HSE06": 26.4, "PBEsol": 27.0, "LDA": 27.7}, "agreement": "The methods agree on the sign. They span 3.9, or 14% of their mean size.", "band_edges": {"about": "These are one-electron levels of the repeated cell, with no exciton. Each shift is from the perfect crystal's edge, aligned by the atoms' potentials midway between faults, and a narrowing over the gap means that the bands overlap. r²SCAN looked for the edges at the crystal's valleys and along lines of the plane's zone, and the other functionals took its best k-points, which are in the cell's first two reciprocal vectors. A share is a level's within 4 Å of a fault's middle, where 20% of the atoms lie. A level that the fault binds weakly or repels depends on the faults' spacing, and on the field that their steps of potential leave between them. A shift away from the gap comes from the repetition, and a lone fault has none. Against 12 measured falls of an exciton's energy at stacking faults, HSE06's narrowing had a median error of 23% (0.03 eV). It was within 15% for six of seven faults in 4H-SiC and 78% too large for the (4,1) fault, and 31 to 52% too small in GaN, ZnO and GaAs. Other boundaries' levels weren't checked. Cells half as long again moved five narrowings by 0.02 eV (14%) on average, and more than doubled 3C-SiC's, which is polar.", "HSE06": {"perfect_gap_eV": 0.619, "narrowing_eV": 0.046, "last_filled_level": {"shift_eV": -0.004, "share_near_a_fault": 0.2, "k_in_the_plane": [0.0, 0.0]}, "first_empty_level": {"shift_eV": -0.05, "share_near_a_fault": 0.56, "k_in_the_plane": [0.0, 0.0]}}, "r2SCAN": {"perfect_gap_eV": 0.308, "narrowing_eV": 0.038, "last_filled_level": {"shift_eV": -0.003, "share_near_a_fault": 0.2, "k_in_the_plane": [0.0, 0.0]}, "first_empty_level": {"shift_eV": -0.041, "share_near_a_fault": 0.53, "k_in_the_plane": [0.0, 0.0]}}, "TASK": {"perfect_gap_eV": 0.718, "narrowing_eV": 0.044, "last_filled_level": {"shift_eV": -0.004, "share_near_a_fault": 0.19, "k_in_the_plane": [0.0, 0.0]}, "first_empty_level": {"shift_eV": -0.049, "share_near_a_fault": 0.57, "k_in_the_plane": [0.0, 0.0]}}, "agreement_on_the_narrowing": "The methods agree on the sign. They span 0.008, or 19% of their mean size."}, "rise_in_an_electron's_potential_energy_across_the_fault_towards_the_cation_face_eV": {"r2SCAN": -0.006, "HSE06": -0.007, "PBEsol": -0.005, "LDA": -0.006}, "at_the_fault_r2SCAN": {"energy_for_each_cell_of_the_plane_meV": 30.8, "area_of_that_cell_ang2": 16.28, "on_the_coarser_mesh_mJ_per_m2": 30.5, "expansion_along_the_normal_ang": 0.022, "layers_by_cubic_or_hexagonal_stacking": "ccccchccccccccchcccc", "nearest_inequivalent_atoms": [{"element": "Ga", "height_ang": -4.75, "stacking": "cubic", "neighbours_ang": "1 Sb at 2.607, 3 Sb at 2.636", "bader_charge_e": 0.38}, {"element": "Sb", "height_ang": -2.15, "stacking": "cubic", "neighbours_ang": "1 Ga at 2.607, 3 Ga at 2.638", "bader_charge_e": -0.38}, {"element": "Ga", "height_ang": -1.31, "stacking": "hexagonal", "neighbours_ang": "1 Sb at 2.626, 3 Sb at 2.638", "bader_charge_e": 0.38}, {"element": "Sb", "height_ang": 1.31, "stacking": "hexagonal", "neighbours_ang": "1 Ga at 2.626, 3 Ga at 2.638", "bader_charge_e": -0.38}, {"element": "Ga", "height_ang": 2.15, "stacking": "cubic", "neighbours_ang": "1 Sb at 2.606, 3 Sb at 2.638", "bader_charge_e": 0.38}, {"element": "Sb", "height_ang": 4.75, "stacking": "cubic", "neighbours_ang": "1 Ga at 2.606, 3 Ga at 2.636", "bader_charge_e": -0.38}]}, "perfect_crystal_r2SCAN": {"space_group": "F-43m (216)", "unstrained_cell_to_which_the_indices_refer": {"a_ang": 6.132, "b_ang": 6.132, "c_ang": 6.132, "alpha": 90.0, "beta": 90.0, "gamma": 90.0}, "bulk_modulus_at_fixed_shape_and_sites_GPa": 54, "unstrained_gap_eV": 0.42, "stress_xx_yy_zz_GPa_tension_positive": [-0.9, -0.9, -3.6], "atoms": [{"element": "Sb", "neighbours_ang": "1 Ga at 2.609, 3 Ga at 2.636", "bader_charge_e": -0.38}, {"element": "Ga", "neighbours_ang": "1 Sb at 2.609, 3 Sb at 2.636", "bader_charge_e": 0.38}]}, "structure_r2SCAN": {"space_group": "P6_3mc (186)", "cell_ang": [[4.336, 0.0, 0.0], [2.168, 3.755, 0.0], [0.0, 0.0, 68.732]], "atoms_ang": ["Ga 0.000 0.000 -0.021", "Sb 0.000 0.000 2.588", "Ga 4.336 2.504 3.413", "Sb 4.336 2.504 6.021", "Ga 2.168 1.252 6.847", "Sb 2.168 1.252 9.455", "Ga 0.000 0.000 10.281", "Sb 0.000 0.000 12.889", "Ga 4.336 2.504 13.714", "Sb 4.336 2.504 16.321", "Ga 2.168 1.252 17.154", "Sb 2.168 1.252 19.780", "Ga 4.336 2.504 20.613", "Sb 4.336 2.504 23.219", "Ga 0.000 0.000 24.043", "Sb 0.000 0.000 26.652", "Ga 2.168 1.252 27.477", "Sb 2.168 1.252 30.086", "Ga 4.336 2.504 30.911", "Sb 4.336 2.504 33.519", "Ga 0.000 0.000 34.345", "Sb 0.000 0.000 36.953", "Ga 2.168 1.252 37.779", "Sb 2.168 1.252 40.387", "Ga 4.336 2.504 41.212", "Sb 4.336 2.504 43.821", "Ga 0.000 0.000 44.646", "Sb 0.000 0.000 47.255", "Ga 2.168 1.252 48.080", "Sb 2.168 1.252 50.687", "Ga 4.336 2.504 51.520", "Sb 4.336 2.504 54.146", "Ga 2.168 1.252 54.978", "Sb 2.168 1.252 57.584", "Ga 0.000 0.000 58.409", "Sb 0.000 0.000 61.017", "Ga 4.336 2.504 61.843", "Sb 4.336 2.504 64.451", "Ga 2.168 1.252 65.276", "Sb 2.168 1.252 67.885"]}, "run_times": ["r²SCAN relaxation of the perfect crystal, in the DFT code (2 atoms): 9 s on 8 vCPUs (AMD EPYC).", "r²SCAN relaxation of a fault, with single points of it and of the perfect crystal, in the DFT code (40 atoms): 624 s on 16 vCPUs (AMD EPYC 9755).", "HSE06 single points on r²SCAN's structures, in the DFT code (40 atoms): 1,032 s on 16 vCPUs (Intel Xeon 6975P-C).", "PBEsol search for the perfect crystal's volume, in the DFT code (2 atoms): 5 s on 8 vCPUs (AMD EPYC).", "PBEsol single points on r²SCAN's structures, in the DFT code (40 atoms): 291 s on 16 vCPUs (AMD EPYC 9755).", "LDA search for the perfect crystal's volume, in the DFT code (2 atoms): 4 s on 8 vCPUs (AMD EPYC).", "LDA single points on r²SCAN's structures, in the DFT code (40 atoms): 331 s on 16 vCPUs (Intel Xeon).", "TASK single points on r²SCAN's structures, in the DFT code (40 atoms): 1,013 s on 16 vCPUs (AMD EPYC 9755)."]}